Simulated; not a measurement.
{"formula": "AgCuAl2Te4", "space_group": "I-4", "property": "surface energy and band edges", "of": {"face": "(1 1 0)", "terminations": ["AgAlTe2, with CuAlTe at 2.15 Å beneath it as cut", "Te, with CuAlTe at 0.11 Å beneath it as cut"]}, "method": {"name": "r²SCAN+rVV10 on a slab, with HSE06 for the band edges that are marked so", "program": "dft", "known_error": "In our tests on ten faces, ionisation energies were on average 0.4 eV off in HSE06 and 0.8 in r²SCAN, and up to 1.1 and 1.7 too low (MgO), and seven faces' affinities 0.3 and 0.4 eV off on average, and up to 0.9 and 1.2; the surface energy is untested."}, "notes": ["The band edges are the crystal's own, and leave out the face's states in the gap, which either side may hold.", "The cut breaks 3.8 Al–Te (2.62 to 2.64 Å), 1.9 Ag–Te (2.75 Å) and 1.9 Cu–Te (2.58 Å) bonds per nm², for the two new faces together.", "The slab's two sides differ, so its energy and stress are their means, and any pair of numbers is in the order of the terminations.", "The slab is bare and stoichiometric. A learned potential (PET-OMat) chose its cut and starting positions, from which r²SCAN+rVV10 relaxed it, with its middle held. A reconstruction may have been missed.", "The remaining notes are on the crystal's structure and ground state.", "r²SCAN+rVV10 puts Cu's and Ag's filled d levels too high, so such a compound's gap is typically 0.6 to 1.1 eV too narrow, and can close.", "With spin–orbit coupling a gap in r²SCAN+rVV10 is usually too narrow, so it needn't be nearer the real one than the gap without."], "caution": "Some of these results are doubtful; see the notes after them.", "values": {"mean_surface_energy_J_per_m2": 0.47, "ionisation_energy_eV": [5.16, 5.17], "electron_affinity_eV": [3.56, 3.58], "ionisation_energy_hse06_eV": [5.55, 5.56], "electron_affinity_hse06_eV": [3.42, 3.44], "empty_surface_states_below_conduction_bottom_eV": 0.24, "mean_tensile_surface_stress_averaged_over_directions_N_per_m": 0.7, "outer_atoms_move_out_from_slab_middle_A": [{"Te": {"least": -0.04, "greatest": 0.42}, "Ag": -0.65, "Al": -0.77}, {"Te": 0.49}]}, "structure": {"cell": {"a": 6.16, "c": 12.05}, "sites": [["Ag", "2a", 0, 0, 0], ["Cu", "2c", 0, 0.5, 0.25], ["Al", "2b", 0, 0, 0.5], ["Al", "2d", 0, 0.5, 0.75], ["Te", "8g", 0.2372, 0.2445, 0.3692]], "relaxed_in": "r²SCAN+rVV10", "starting_structure": "a calculated one from the Open Quantum Materials Database", "slab": {"atoms": 40, "thickness_A": 21.8, "surface_cell": {"a": 7.43, "b": 7.43, "gamma": 108.3}}}, "ground_state": {"method": "r²SCAN+rVV10", "program": "dft", "energy_above_hull_meV_per_atom": 7, "magnetic_order": "none"}, "notes_on_the_results": {"notes": ["Relaxing moves Al atoms by up to 1.0 Å, so the values are of a face that has rearranged, and may no longer end as it was cut.", "The values leave out spin–orbit coupling, which takes the crystal's gap from 1.59 to 1.45 eV, and can move both band edges."]}, "run_times": {"this_property": ["The learned potential PET-OMat, first guess at the structure, which DFT may not use (8 atoms): 9 s on 4 vCPUs (AMD EPYC).", "The learned potential PET-OMat, screening and relaxations of candidate slabs, 4 runs (at most 128 atoms): from 61 s (1 face) to 5.7 min (14 faces) on 16 vCPUs (AMD EPYC), summing to 9.4 min.", "r²SCAN+rVV10 single point, 17 runs: from 12 s (8 atoms, 160 k-points) to 2.9 min (40 atoms, 56 k-points, cell with vacuum) on 16 vCPUs (AMD EPYC), summing to 13 min.", "r²SCAN+rVV10 single point, 7 runs: from 14 s (8 atoms, 54 k-points) to 35 s (24 atoms, 4 k-points, cell with vacuum) on 4 vCPUs (AMD EPYC), summing to 2.8 min.", "r²SCAN+rVV10 relaxation in a fixed cell, 8 runs (cell with vacuum): from 29 s (24 atoms, 9 k-points, 4 steps) to 3.3 min (64 atoms, 8 k-points, 7 steps) on 16 vCPUs (AMD EPYC), summing to 8.2 min.", "r²SCAN+rVV10 single point with band energies, 4 runs (cell with vacuum): from 51 s (32 atoms, 12 k-points, bands at 20 k-points) to 3.7 min (64 atoms, 10 k-points, bands at 17 k-points) on 16 vCPUs (AMD EPYC), summing to 6.6 min.", "r²SCAN+rVV10 single point with band energies, 2 runs (8 atoms, bands at 1 k-point): 10 s (32 k-points) and 11 s (4×4×4 k-mesh) on 4 vCPUs (AMD EPYC).", "HSE06 single point with band energies (8 atoms, 4×4×4 k-mesh, bands at 2 k-points): 36 s on 16 vCPUs (AMD EPYC).", "HSE06 single point, 4 runs (cell with vacuum): from 4.7 min (24 atoms, 4 k-points) to 15 min (40 atoms, 3 k-points) on 16 vCPUs (AMD EPYC), summing to 35 min.", "Together these used 20 vCPU-hours.", "These runs were for 5 cuts of its faces together."]}}